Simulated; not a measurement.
{"material": "amorphous Sn₇₂Ga₂₈ oxide", "nominal_atomic_percent": {"Ga": 9.79, "O": 65.03, "Sn": 25.17}, "how_its_cells_were_made": "The learned potential PET-MAD-S 1.6 cooled 6 melts of about 102 atoms (starting temperature 3200 to 3600 K) at 71 to 78 K/ps, with its pressure corrected to DFT's, to 45% of their starting temperature, and then to 300 K in a few ps. VASP, in r²SCAN+rVV10 without spin, then relaxed each glass's atoms and volume at 0 K. Springs kept the hot anions from pairing. So fast a quench leaves more disorder than a real glass has, and the composition may really crystallise or unmix.", "cell": "Number 2 of 6. One cell's values scatter about the glass's.", "atoms_in_the_cell": {"Ga": 10, "O": 65, "Sn": 25}, "structure": {"method": "A learned potential's quench, last relaxed in r²SCAN+rVV10 by our DFT code.", "cubic_cell_side_angstrom": 10.78, "positions_angstrom": {"Ga": [[4.93, 0.94, 10.47], [8.88, 10.36, 8.27], [10.21, 6.53, 7.87], [4.95, 8.75, 0.79], [8.25, 2.09, 10.1], [3.09, 9.17, 5.23], [8.87, 3.24, 5.48], [3.3, 3.97, 4.98], [0.7, 6.02, 1.5], [3.27, 0.67, 1.93]], "O": [[8.14, 1.44, 5.72], [7.86, 4.73, 6.07], [0.44, 7.53, 2.55], [1.45, 8.35, 4.75], [9.49, 5.84, 1.51], [7.32, 6.75, 3.34], [10.59, 3.02, 6.23], [0.57, 9.75, 1.02], [4.53, 8.77, 4.27], [9.64, 9.28, 3.49], [8.82, 8.52, 1.04], [7.04, 9.73, 7.66], [4.7, 7.11, 1.67], [6.86, 3.11, 3.4], [2.21, 10.53, 6.07], [1.8, 1.63, 1.25], [6.91, 6.4, 10.25], [1.27, 7.04, 10.7], [8.74, 8.93, 9.36], [6.64, 1.21, 0.34], [8.98, 0.53, 0.25], [2.31, 3.21, 8.91], [4.77, 1.14, 8.65], [3.42, 8.21, 6.93], [7.46, 9.14, 4.95], [6.17, 9.39, 2.18], [8.13, 4.05, 9.01], [10.26, 2.32, 9.82], [9.54, 6.77, 4.55], [10.26, 1.83, 1.93], [4.19, 2.3, 0.75], [7.88, 0.46, 3.02], [0.61, 8.05, 8.33], [6.06, 2.76, 7.18], [2.03, 2.72, 3.98], [9.56, 6.63, 9.68], [0.19, 4.85, 8.82], [5.93, 6.61, 7.73], [4.78, 1.07, 3.02], [9.9, 10.05, 6.74], [4.55, 4.51, 6.61], [1.01, 1.26, 7.54], [0.74, 4.3, 0.73], [5.21, 4.29, 9.22], [10.68, 10.39, 9.36], [4.0, 10.35, 0.58], [2.9, 6.03, 8.41], [3.24, 5.1, 0.49], [8.43, 7.17, 7.3], [8.06, 1.23, 8.46], [2.5, 9.84, 9.01], [9.61, 3.42, 3.79], [8.25, 3.36, 0.72], [2.97, 2.62, 6.25], [2.78, 5.78, 5.16], [5.93, 4.79, 1.5], [0.07, 0.52, 4.37], [2.51, 10.36, 3.23], [4.37, 4.28, 3.51], [0.34, 5.83, 6.49], [5.66, 6.45, 5.14], [6.37, 9.24, 10.4], [5.33, 0.38, 5.67], [4.4, 7.64, 10.02], [1.06, 5.13, 3.15]], "Sn": [[7.58, 10.19, 1.03], [10.41, 8.43, 10.37], [0.83, 3.2, 2.47], [5.46, 6.03, 3.14], [9.09, 7.45, 2.7], [4.09, 2.96, 7.96], [6.65, 4.6, 7.72], [2.71, 7.93, 8.98], [4.14, 6.43, 6.59], [1.89, 4.95, 9.88], [0.82, 6.43, 4.72], [6.45, 0.82, 7.19], [0.2, 0.83, 0.26], [7.04, 8.01, 8.84], [8.54, 5.2, 10.64], [1.03, 10.05, 7.67], [7.68, 6.96, 5.43], [0.32, 2.99, 8.16], [8.45, 2.39, 2.53], [0.79, 9.51, 3.1], [5.29, 2.93, 2.25], [5.0, 5.75, 10.72], [9.0, 10.56, 4.9], [5.83, 10.25, 3.99], [1.36, 1.55, 5.53]]}}, "density": {"method": "The volume that VASP's r²SCAN+rVV10 gave after the learned potential's quench.", "known_error": "It was 4% from the measured density (root mean square) in 45 oxide glasses and dense films.", "g_per_cm3": 6.24}, "thermal_conductivity": {"method": "Calculated by the harmonic theory of Allen and Feldman, in r²SCAN+rVV10 without spin, by our plane-wave PAW DFT code. That relaxed the cell's atoms again at its volume, to 0.003 eV/Å, and found its force constants by perturbation theory, at 500 eV and Γ. They were interpolated to 4×4×4 wavevectors, with the long-ranged forces of the Born charges. A mode's diffusivity sums its couplings to the others by the heat flux, and we gave that sum's delta function a Gaussian's standard deviation of 1.1 meV, which is four spacings of the lower half of the modes. The modes have Bose–Einstein statistics, and the structure is frozen at every temperature. Anharmonicity, the long free paths of sound waves, any electrons' heat and a film's interfaces are left out.", "known_error": "It usually reads low, and it failed its check on films. For about 55 bulk oxide glasses at room temperature, it gave a median 0.8 of the measured value, and 0.65 to 1.1 for eight in ten. About a quarter of those were measured as diffusivities, which we multiplied by our own heat capacities. For 19 oxide and nitride films the median was 0.8 too, but that range was 0.5 to 1.6, and it predicted the changes between one laboratory's films no better than assuming none. In–Zn and In–Ga–Zn oxides read 0.45 to 0.75, and no oxide of Hf or Zr could be checked. Other temperatures are nearly unchecked, and the cold values can be much lower still, as Si₃N₄'s was at 100 K.", "at_300_k_w_per_m_k": 0.811, "along_x_y_and_z_at_300_k_w_per_m_k": [0.754, 0.828, 0.85], "by_temperature_w_per_m_k": {"100 K": 0.439, "150 K": 0.589, "200 K": 0.691, "250 K": 0.761, "300 K": 0.811, "400 K": 0.872, "500 K": 0.905, "600 K": 0.925}}, "dielectric_response": {"method": "Perturbation theory in r²SCAN+rVV10 by our DFT code, on a shifted 2×2×2 mesh, with the ions' part from the harmonic modes at Γ. One soft mode can dominate that part in a cell.", "known_error": "These weren't themselves checked against measurements. In 356 oxide cells both constants were a median 2% above those of a method in VASP, whose static constant erred by about 25% against measured oxides. That one was 1.6 to 1.8 times too high for five of nine films with much La or Zr, and only 0.4 to 0.6 of the four highest measured constants, those of Nb₂O₅, SrTa₂O₆, LaLuO₃ and a bismuth borate.", "electronic_dielectric_constant": 4.19, "static_dielectric_constant": 15.3, "mean_born_charges_e": {"Ga": 3.09, "O": -2.05, "Sn": 4.1}}, "run_times": ["r²SCAN+rVV10 relaxation, perturbation theory with a field and Allen–Feldman sums in our DFT code (100 atoms): 780 s on 16 vCPUs (AMD EPYC)."]}